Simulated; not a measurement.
{"fragment": "MoNBr3", "formula": "MoNBr3", "face": "β-Mo₂N(001)", "about": "Part of a network of reactions for the thermal atomic layer deposition of Mo2N on itself. The slab was cut from the crystal at rev-vdW-DF2's lattice (a = 4.244, c = 7.987 Å), and is 10.3 Å thick, with its lowest 67% of atoms held and Mo and N outermost. In rev-vdW-DF2 it had the lowest surface energy of 12 endings with the film's own formula, of 8 low-index faces that aren't polar, each in its smallest cell. In rev-vdW-DF2's tests of this slab with Cl, CO and an adatom, a finer k-mesh than the energies' moved an energy of adsorption by up to 0.03 eV (1.3%), a wider cell (where the site was the same) by 0.01 eV (0.4%), and more held layers by 0.01 eV (0.6%), where the percentages are of those energies' mean size. In rev-vdW-DF2 3.5% of the bulk crystal's phonon modes are imaginary, down to 125i cm⁻¹, so it may distort, though this slab didn't. By that functional's static energies this ending would take up more N wherever the film is stable, so a lone fragment here binds to a face that would probably be partly covered. Vibrations are taken on a rigid slab, so by the reduced mass the stretch of a bond to one of its N, other than H's, can be a quarter or more too low. The film is taken to be this form of the crystal, though it may grow in another, or be amorphous.", "method": "Plane-wave PAW DFT. rev-vdW-DF2 made the structures and vibrations, from starts that learned potentials proposed, and r²SCAN+rVV10, optB88-vdW and RPBE are single points on those structures. optB88-vdW is close kin to rev-vdW-DF2, so their agreement shows little, and RPBE has no dispersion, so it binds large fragments too weakly. A star marks what is adsorbed. Each fragment is alone in its cell on a clean face, where a film that grows is crowded and rough. Energies are electronic, with no zero-point energy unless they say so. The slab is Mo72N36, with its lowest 72 atoms held, in a cell of 1.08 nm² by 25 Å, with a dipole correction. Its k-mesh is 2×2 shifted for structures and 3×3 shifted for energies, which are extrapolated from a Gaussian smearing of 0.2 eV. Each energy had a search for lower electronic states. rev-vdW-DF2's also tested for a magnet, and the other methods have spin only where it found one. Free molecules and solids were relaxed in rev-vdW-DF2 too, in cells and meshes of their own, and each method has one cutoff for them and the slab. Atoms count as bonded within 1.22 times the sum of their covalent radii plus 0.1 Å, and hollows of different stacking aren't told apart. Wavenumbers are with the slab held still, so by the reduced mass the stretch of a bond to one of its atoms is too low, by up to about half where that atom is much the lighter.", "search": "The learned potential PET-MAD relaxed 112 starts, which were made by docking it at random sites. It then tried 96 changes to the lowest. Another learned potential relaxed 144 more starts. DFT relaxed 2 of the proposed structures.", "known_errors": ["Against 9 binding energies of H, O and small molecules on Ru, Rh and Ir, derived from measurements, the mean absolute error was 0.33 eV (29% of the mean size) in rev-vdW-DF2, 0.49 (43%) in r²SCAN+rVV10, 0.33 (29%) in optB88-vdW and 0.29 (25%) in RPBE. In rev-vdW-DF2, all of them were too strong. RPBE's error is mostly that of NH₃ and two alkanes, which it binds too weakly or not at all. In rev-vdW-DF2, 7 differences between them of over 0.2 eV (0.61 on average) were 25% off, and 100% had the right sign. So rev-vdW-DF2 missed our pass mark (0.2 eV and 25%, with differences under 50% off and 85% right in sign). Trends between faces are barely tested. No measured case had a halogen, a precursor or a large ligand, or was on Mo or a compound.", "In all 26 whole reactions that were checked against tabulated enthalpies (of metal halides, carbonyls and RuO₄), all four methods put the way from the gaseous precursor to the film too far uphill, by a mean 1.6 to 1.9 eV a molecule (47% to 57% of the mean size). Their spread doesn't show this error, and how it's shared among the steps is unknown.", "A random 75 early fragments were searched again, about three times as hard and from another seed. In rev-vdW-DF2 that found a state over 0.1 eV lower (3% of a mean formation energy) in 6 of them, by at most 0.8 eV. The larger ones among them had had about 50 to 65 starts on PET-MAD, where later ones have 112."], "first_starts_that_became_something_else_on_PET-MAD": {"MoNBr2* + Br*": 73, "MoNBr* + 2 Br*": 8, "MoBr3* + N*": 1}, "formation_energy_eV": {"reaction": "Mo(solid) + 3 HBr(g) + NH3(g) → MoNBr3* + 3 H2(g)", "rev-vdW-DF2": -5.42, "r²SCAN+rVV10": -5.88, "optB88-vdW": -5.74, "RPBE": -3.66, "range": "2.22 eV, 43% of their mean size (0.46 eV without RPBE)", "signs": "agree"}, "in_rev-vdW-DF2": {"bonded": "Mo to 4 Mo; Br to 1 Mo (×3); N to 1 Mo", "bonds_to_the_slab_Å": {"Mo1–Mo(s)": [2.77, 2.89, 2.89, 3.09], "Br2–Mo(s)": [2.61], "Br3–Mo(s)": [2.63], "Br4–Mo(s)": [2.61], "N5–Mo(s)": [2.02]}, "own_bonds_Å": {"Mo1–Br2": 2.61, "Mo1–Br3": 2.82, "Mo1–Br4": 2.6, "Mo1–N5": 1.74}, "bader_charge_e": -1.31, "bader_charges_e": {"Mo1": 1.13, "Br2": -0.48, "Br3": -0.54, "Br4": -0.48, "N5": -0.94}, "work_function_eV": {"clean": 4.15, "with_it": 4.63}, "d_band_centre_of_the_bonded_atoms_when_clean_eV": -0.3, "largest_move_of_a_slab_atom_Å": 0.14, "wavenumbers_cm-1": "54 56 67 91 94 108 132 138 146 163 194 220 304 439 832", "poses_and_their_eV_above_it_on_the_structures_mesh": [["Mo to 4 Mo; Br to 1 Mo (×3); N to 1 Mo", 0.0], ["Mo to 4 Mo; Br to 1 Mo (×3); N to 1 Mo", 0.26]], "structure_Å": "Mo1 0.00 0.00 1.81; Br2 -1.65 1.95 2.35; Br3 1.97 1.96 2.32; Br4 1.94 -1.65 2.35; N5 -1.24 -1.23 1.81; Mo(s) -1.34 -1.34 -0.21; Mo(s) 1.63 1.62 -0.26; Mo(s) -1.32 1.59 -0.22; Mo(s) 1.58 -1.33 -0.22"}, "run_times": ["a search for a fragment's poses with the learned potential PET-MAD (113 atoms): 816 s on 16 vCPUs (AMD EPYC).", "relaxations with a learned potential, and not DFT (113 atoms): 22 s on one shared H100.", "rev-vdW-DF2 relaxation of a slab, 3 runs (108 to 113 atoms): 56 to 281 s each on 16 vCPUs (AMD EPYC, Intel Xeon).", "rev-vdW-DF2 single point on a slab, with a search for lower electronic states, 3 runs (108 to 113 atoms): 35 to 473 s each on 16 vCPUs (AMD EPYC, Intel Xeon).", "r²SCAN+rVV10 single point on a slab, with a search for lower electronic states, 2 runs (108 to 113 atoms): 332 to 638 s each on 16 vCPUs (Intel Xeon).", "optB88-vdW single point on a slab, with a search for lower electronic states, 2 runs (108 to 113 atoms): 87 to 247 s each on 16 vCPUs (AMD EPYC, Intel Xeon).", "RPBE single point on a slab, with a search for lower electronic states, 2 runs (108 to 113 atoms): 64 to 180 s each on 16 vCPUs (AMD EPYC, Intel Xeon).", "rev-vdW-DF2 force constants of an adsorbate by finite differences in the DFT code (113 atoms): 1,705 s on 16 vCPUs (Intel Xeon)."]}